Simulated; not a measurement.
{"material": "amorphous Y₀.₇Hf₀.₃O₁.₄₁N₀.₁₆ on 4H-SiC", "family": "amorphous insulators on GaN and silicon carbide", "design": {"channel": "4H-SiC", "host": "Y", "guest": "Hf", "share": 0.3, "nitrogen": 0.1}, "what": "one periodic stack of amorphous Y₀.₇Hf₀.₃O₁.₄₁N₀.₁₆ and 4H-SiC(0001), with two interfaces", "formula": "Hf11Y25C120H24N7O61Si120", "method": "Quenched from the melt with the learned potential PET-MAD, and partly relaxed in r²SCAN with the channel's inner planes held. The barriers use this stack's line-up, HSE06 edges for the channel, and dielectric-dependent PBE0 edges for the vibrating glass. The channel is two mirrored halves, whose backs are capped with hydrogen and face each other across a gap.", "check_against_measurements": {"summary": "Barriers for holes were compared with 18 photoemission values from three groups, mostly of simple oxides on GaN. A change of insulator within one group's values was 0.63 eV off, against 1.03 eV for predicting no change, but among the metal oxides alone it was hardly better than predicting no change. Barriers for electrons failed the same check (1.6 eV off, no better than no change), and oxynitrides, the interface's own dipole and the other properties are unchecked.", "properties": {"barrier for holes": {"bar": "missed, with an error in a change of 0.63 eV, where 0.5 was allowed and predicting no change gives 1.03", "least_change_taken_as_resolved": "0.65 eV"}}, "failed": {"barrier for electrons": "an error in a change of 1.63 eV, against a bar of 0.50 and 1.60 for predicting no change"}}, "known_limit": "Against 12 measured cases on GaN and SiC, ten of this method's conduction edges were within about 0.8 eV, as often high as low. MgO's was about 3 eV too low, and that of an oxide of Al and Ti 1.5 eV too high. So a change in the barrier for electrons between insulators was no better than predicting none.", "caveats": ["By our own rule, a cell is partly crystallised if its cations' strongest Bragg peak is over half a perfect crystal's. Glassy ones have 0.15 to 0.4 of it, and some lie between.", "The hybrid's gaps of these glasses can miss those of real films by about 2 eV either way. Silica's is 9.9 eV against a measured 8.9 (Afanas'ev and Stesmans, 2000), and MgO's barriers on GaN are 2.3 eV for holes and 0.1 for electrons, against a measured 1.2 and 2.8 (Supardan and colleagues, 2019)."], "quench_ps": 13.8, "partly_crystallised": false, "strongest_bragg_peak_of_the_cations": 0.343, "barriers_ev": {"electrons": 0.266, "holes": 1.621}, "r2scan_gap_at_one_k_point_ev": 2.358, "largest_force_left_ev_angstrom": 0.369, "structure_from_learned_potential": {"lattice_angstrom": [[9.228, 5.328, 0.0], [-9.228, 5.328, 0.0], [0.0, 0.0, 44.963]], "sites_fractional": [["Si", 0.0025, 0.4964, 0.608], ["Si", 0.1687, 0.8341, 0.609], ["Si", 0.9948, 0.9937, 0.6092], ["Si", 0.1665, 0.3315, 0.6105], ["Si", 0.3347, 0.6693, 0.613], ["Si", 0.3345, 0.1663, 0.6103], ["Si", 0.5038, 0.4997, 0.6097], ["Si", 0.6671, 0.8321, 0.6102], ["Si", 0.5038, 0.0031, 0.6097], ["Si", 0.6732, 0.3364, 0.6089], ["Si", 0.8367, 0.6658, 0.6083], ["Si", 0.8356, 0.1684, 0.6088], ["C", 0.1695, 0.6668, 0.5961], ["C", 0.336, 0.0014, 0.596], ["C", 0.1664, 0.1639, 0.5965], ["C", 0.3356, 0.5017, 0.5974], ["C", 0.5005, 0.8334, 0.5967], ["C", 0.5014, 0.3324, 0.596], ["C", 0.6686, 0.6666, 0.5957], ["C", 0.8316, 0.9991, 0.5955], ["C", 0.6687, 0.1675, 0.5954], ["C", 0.8374, 0.5007, 0.5945], ["C", 0.0019, 0.8323, 0.5949], ["C", 0.0022, 0.3313, 0.5945], ["Si", 0.1676, 0.6667, 0.5538], ["Si", 0.3338, 0.0005, 0.5536], ["Si", 0.1667, 0.1663, 0.554], ["Si", 0.3336, 0.5008, 0.5544], ["Si", 0.4997, 0.8329, 0.5541], ["Si", 0.4998, 0.333, 0.5537], ["Si", 0.6666, 0.6667, 0.5536], ["Si", 0.8328, 0.9998, 0.5535], ["Si", 0.6668, 0.1666, 0.5534], ["Si", 0.834, 0.5001, 0.553], ["Si", 0.0004, 0.8331, 0.5532], ["Si", 0.0005, 0.3328, 0.5531], ["C", 0.1667, 0.5, 0.5396], ["C", 0.3333, 0.8333, 0.5396], ["C", 0.1667, 1.0, 0.5396], ["C", 0.3333, 0.3333, 0.5396], ["C", 0.5, 0.6667, 0.5396], ["C", 0.5, 0.1667, 0.5396], ["C", 0.6667, 0.5, 0.5396], ["C", 0.8333, 0.8333, 0.5396], ["C", 0.6667, 1.0, 0.5396], ["C", 0.8333, 0.3333, 0.5396], ["C", 0.0, 0.6667, 0.5396], ["C", 0.0, 0.1667, 0.5396], ["Si", 0.1667, 0.5, 0.4975], ["Si", 0.3333, 0.8333, 0.4975], ["Si", 0.1667, 1.0, 0.4975], ["Si", 0.3333, 0.3333, 0.4975], ["Si", 0.5, 0.6667, 0.4975], ["Si", 0.5, 0.1667, 0.4975], ["Si", 0.6667, 0.5, 0.4975], ["Si", 0.8333, 0.8333, 0.4975], ["Si", 0.6667, 1.0, 0.4975], ["Si", 0.8333, 0.3333, 0.4975], ["Si", 0.0, 0.6667, 0.4975], ["Si", 0.0, 0.1667, 0.4975], ["C", 0.1667, 0.6667, 0.4835], ["C", 0.3333, 0.0, 0.4835], ["C", 0.1667, 0.1667, 0.4835], ["C", 0.3333, 0.5, 0.4835], ["C", 0.5, 0.8333, 0.4835], ["C", 0.5, 0.3333, 0.4835], ["C", 0.6667, 0.6667, 0.4835], ["C", 0.8333, 0.0, 0.4835], ["C", 0.6667, 0.1667, 0.4835], ["C", 0.8333, 0.5, 0.4835], ["C", 0.0, 0.8333, 0.4835], ["C", 0.0, 0.3333, 0.4835], ["Si", 0.1667, 0.6667, 0.4415], ["Si", 0.3333, 0.0, 0.4415], ["Si", 0.1667, 0.1667, 0.4415], ["Si", 0.3333, 0.5, 0.4415], ["Si", 0.5, 0.8333, 0.4415], ["Si", 0.5, 0.3333, 0.4415], ["Si", 0.6667, 0.6667, 0.4415], ["Si", 0.8333, 0.0, 0.4415], ["Si", 0.6667, 0.1667, 0.4415], ["Si", 0.8333, 0.5, 0.4415], ["Si", 0.0, 0.8333, 0.4415], ["Si", 0.0, 0.3333, 0.4415], ["C", 1.0, 0.5, 0.4276], ["C", 0.1667, 0.8333, 0.4276], ["C", 0.0, 0.0, 0.4276], ["C", 0.1667, 0.3333, 0.4276], ["C", 0.3333, 0.6667, 0.4276], ["C", 0.3333, 0.1667, 0.4276], ["C", 0.5, 0.5, 0.4276], ["C", 0.6667, 0.8333, 0.4276], ["C", 0.5, 1.0, 0.4276], ["C", 0.6667, 0.3333, 0.4276], ["C", 0.8333, 0.6667, 0.4276], ["C", 0.8333, 0.1667, 0.4276], ["Si", 1.0, 0.5, 0.3855], ["Si", 0.1667, 0.8333, 0.3855], ["Si", 0.0, 0.0, 0.3855], ["Si", 0.1667, 0.3333, 0.3855], ["Si", 0.3333, 0.6667, 0.3855], ["Si", 0.3333, 0.1667, 0.3855], ["Si", 0.5, 0.5, 0.3855], ["Si", 0.6667, 0.8333, 0.3855], ["Si", 0.5, 1.0, 0.3855], ["Si", 0.6667, 0.3333, 0.3855], ["Si", 0.8333, 0.6667, 0.3855], ["Si", 0.8333, 0.1667, 0.3855], ["C", 0.1667, 0.6667, 0.3715], ["C", 0.3333, 0.0, 0.3715], ["C", 0.1667, 0.1667, 0.3715], ["C", 0.3333, 0.5, 0.3715], ["C", 0.5, 0.8333, 0.3715], ["C", 0.5, 0.3333, 0.3715], ["C", 0.6667, 0.6667, 0.3715], ["C", 0.8333, 0.0, 0.3715], ["C", 0.6667, 0.1667, 0.3715], ["C", 0.8333, 0.5, 0.3715], ["C", 0.0, 0.8333, 0.3715], ["C", 0.0, 0.3333, 0.3715], ["H", 0.1667, 0.6667, 0.3477], ["H", 0.3333, 0.0, 0.3477], ["H", 0.1667, 0.1667, 0.3477], ["H", 0.3333, 0.5, 0.3477], ["H", 0.5, 0.8333, 0.3477], ["H", 0.5, 0.3333, 0.3477], ["H", 0.6667, 0.6667, 0.3477], ["H", 0.8333, 0.0, 0.3477], ["H", 0.6667, 0.1667, 0.3477], ["H", 0.8333, 0.5, 0.3477], ["H", 0.0, 0.8333, 0.3477], ["H", 0.0, 0.3333, 0.3477], ["Si", 0.996, 0.5037, 0.0003], ["Si", 0.1628, 0.8369, 0.0003], ["Si", 0.9989, 0.0055, 0.0007], ["Si", 0.1625, 0.3371, 0.0004], ["Si", 0.3339, 0.676, 0.999], ["Si", 0.3322, 0.1737, 0.9994], ["Si", 0.5026, 0.5073, 0.9998], ["Si", 0.6675, 0.838, 0.0012], ["Si", 0.4948, 0.0012, 0.0007], ["Si", 0.6655, 0.3365, 0.9994], ["Si", 0.8312, 0.6669, 0.9995], ["Si", 0.831, 0.1678, 0.999], ["C", 0.1663, 0.671, 0.0137], ["C", 0.3299, 0.0046, 0.0138], ["C", 0.1656, 0.1719, 0.014], ["C", 0.3326, 0.5054, 0.0124], ["C", 0.499, 0.8369, 0.0143], ["C", 0.5, 0.3386, 0.0135], ["C", 0.667, 0.6699, 0.0142], ["C", 0.833, 0.0037, 0.0146], ["C", 0.6638, 0.1684, 0.0133], ["C", 0.8301, 0.5017, 0.0143], ["C", 0.9967, 0.8359, 0.0136], ["C", 0.9973, 0.3361, 0.0139], ["Si", 0.167, 0.6674, 0.0558], ["Si", 0.3327, 0.001, 0.0559], ["Si", 0.1665, 0.1676, 0.0561], ["Si", 0.3332, 0.5011, 0.0555], ["Si", 0.4996, 0.8338, 0.0562], ["Si", 0.5002, 0.3344, 0.0557], ["Si", 0.6669, 0.6668, 0.0561], ["Si", 0.8334, 0.0008, 0.0562], ["Si", 0.6664, 0.1671, 0.0556], ["Si", 0.8325, 0.5001, 0.056], ["Si", 0.9992, 0.8335, 0.0559], ["Si", 0.9994, 0.3335, 0.0559], ["C", 0.1667, 0.5, 0.0699], ["C", 0.3333, 0.8333, 0.0699], ["C", 0.1667, 1.0, 0.0699], ["C", 0.3333, 0.3333, 0.0699], ["C", 0.5, 0.6667, 0.0699], ["C", 0.5, 0.1667, 0.0699], ["C", 0.6667, 0.5, 0.0699], ["C", 0.8333, 0.8333, 0.0699], ["C", 0.6667, 1.0, 0.0699], ["C", 0.8333, 0.3333, 0.0699], ["C", 0.0, 0.6667, 0.0699], ["C", 0.0, 0.1667, 0.0699], ["Si", 0.1667, 0.5, 0.112], ["Si", 0.3333, 0.8333, 0.112], ["Si", 0.1667, 1.0, 0.112], ["Si", 0.3333, 0.3333, 0.112], ["Si", 0.5, 0.6667, 0.112], ["Si", 0.5, 0.1667, 0.112], ["Si", 0.6667, 0.5, 0.112], ["Si", 0.8333, 0.8333, 0.112], ["Si", 0.6667, 1.0, 0.112], ["Si", 0.8333, 0.3333, 0.112], ["Si", 0.0, 0.6667, 0.112], ["Si", 0.0, 0.1667, 0.112], ["C", 0.1667, 0.6667, 0.126], ["C", 0.3333, 0.0, 0.126], ["C", 0.1667, 0.1667, 0.126], ["C", 0.3333, 0.5, 0.126], ["C", 0.5, 0.8333, 0.126], ["C", 0.5, 0.3333, 0.126], ["C", 0.6667, 0.6667, 0.126], ["C", 0.8333, 0.0, 0.126], ["C", 0.6667, 0.1667, 0.126], ["C", 0.8333, 0.5, 0.126], ["C", 0.0, 0.8333, 0.126], ["C", 0.0, 0.3333, 0.126], ["Si", 0.1667, 0.6667, 0.168], ["Si", 0.3333, 0.0, 0.168], ["Si", 0.1667, 0.1667, 0.168], ["Si", 0.3333, 0.5, 0.168], ["Si", 0.5, 0.8333, 0.168], ["Si", 0.5, 0.3333, 0.168], ["Si", 0.6667, 0.6667, 0.168], ["Si", 0.8333, 0.0, 0.168], ["Si", 0.6667, 0.1667, 0.168], ["Si", 0.8333, 0.5, 0.168], ["Si", 0.0, 0.8333, 0.168], ["Si", 0.0, 0.3333, 0.168], ["C", 1.0, 0.5, 0.1819], ["C", 0.1667, 0.8333, 0.1819], ["C", 0.0, 0.0, 0.1819], ["C", 0.1667, 0.3333, 0.1819], ["C", 0.3333, 0.6667, 0.1819], ["C", 0.3333, 0.1667, 0.1819], ["C", 0.5, 0.5, 0.1819], ["C", 0.6667, 0.8333, 0.1819], ["C", 0.5, 1.0, 0.1819], ["C", 0.6667, 0.3333, 0.1819], ["C", 0.8333, 0.6667, 0.1819], ["C", 0.8333, 0.1667, 0.1819], ["Si", 1.0, 0.5, 0.224], ["Si", 0.1667, 0.8333, 0.224], ["Si", 0.0, 0.0, 0.224], ["Si", 0.1667, 0.3333, 0.224], ["Si", 0.3333, 0.6667, 0.224], ["Si", 0.3333, 0.1667, 0.224], ["Si", 0.5, 0.5, 0.224], ["Si", 0.6667, 0.8333, 0.224], ["Si", 0.5, 1.0, 0.224], ["Si", 0.6667, 0.3333, 0.224], ["Si", 0.8333, 0.6667, 0.224], ["Si", 0.8333, 0.1667, 0.224], ["C", 0.1667, 0.6667, 0.238], ["C", 0.3333, 0.0, 0.238], ["C", 0.1667, 0.1667, 0.238], ["C", 0.3333, 0.5, 0.238], ["C", 0.5, 0.8333, 0.238], ["C", 0.5, 0.3333, 0.238], ["C", 0.6667, 0.6667, 0.238], ["C", 0.8333, 0.0, 0.238], ["C", 0.6667, 0.1667, 0.238], ["C", 0.8333, 0.5, 0.238], ["C", 0.0, 0.8333, 0.238], ["C", 0.0, 0.3333, 0.238], ["H", 0.1667, 0.6667, 0.2618], ["H", 0.3333, 0.0, 0.2618], ["H", 0.1667, 0.1667, 0.2618], ["H", 0.3333, 0.5, 0.2618], ["H", 0.5, 0.8333, 0.2618], ["H", 0.5, 0.3333, 0.2618], ["H", 0.6667, 0.6667, 0.2618], ["H", 0.8333, 0.0, 0.2618], ["H", 0.6667, 0.1667, 0.2618], ["H", 0.8333, 0.5, 0.2618], ["H", 0.0, 0.8333, 0.2618], ["H", 0.0, 0.3333, 0.2618], ["O", 0.8364, 0.1765, 0.6455], ["O", 0.3407, 0.6934, 0.9616], ["O", 0.7095, 0.8394, 0.7077], ["Y", 0.8104, 0.4549, 0.7344], ["O", 0.1678, 0.3552, 0.7053], ["O", 0.8415, 0.6644, 0.6447], ["O", 0.4956, 0.935, 0.706], ["O", 0.0034, 0.016, 0.9639], ["O", 0.9589, 0.4534, 0.7025], ["O", 0.077, 0.5631, 0.8499], ["Y", 0.9581, 0.8434, 0.9327], ["Y", 0.134, 0.1195, 0.673], ["O", 0.595, 0.3154, 0.7648], ["N", 0.3359, 0.6809, 0.6522], ["Y", 0.115, 0.7779, 0.8675], ["O", 0.7064, 0.3047, 0.8979], ["Hf", 0.979, 0.5345, 0.8069], ["Hf", 0.2045, 0.3869, 0.8043], ["O", 0.335, 0.1661, 0.6479], ["O", 0.1443, 0.0595, 0.7184], ["O", 0.0291, 0.1553, 0.8129], ["O", 0.9412, 0.6132, 0.7685], ["Hf", 0.8889, 0.4132, 0.875], ["O", 0.3324, 0.1933, 0.9634], ["Y", 0.6996, 0.6736, 0.6782], ["Y", 0.0366, 0.1781, 0.8658], ["N", 0.0249, 0.3898, 0.7888], ["O", 0.5262, 0.6926, 0.8558], ["O", 0.1655, 0.9149, 0.909], ["Y", 0.3158, 0.1334, 0.8865], ["O", 0.9938, 0.5108, 0.9647], ["O", 0.181, 0.2148, 0.909], ["Y", 0.3337, 0.8456, 0.8042], ["O", 0.3442, 0.8392, 0.8527], ["O", 0.6635, 0.3351, 0.9626], ["Y", 0.0601, 0.1882, 0.7399], ["O", 0.7833, 0.0737, 0.8533], ["O", 0.5706, 0.8754, 0.9048], ["Y", 0.8196, 0.1718, 0.8068], ["O", 0.8514, 0.649, 0.7087], ["Hf", 0.3098, 0.8753, 0.9324], ["O", 0.5172, 0.4717, 0.7046], ["Y", 0.4797, 0.4388, 0.7558], ["O", 0.7024, 0.6993, 0.9118], ["Y", 0.6543, 0.1573, 0.9357], ["O", 0.2268, 0.7036, 0.905], ["Y", 0.9969, 0.9263, 0.8123], ["O", 0.7416, 0.0515, 0.7604], ["O", 0.1745, 0.8365, 0.6457], ["Y", 0.9967, 0.6425, 0.6739], ["O", 0.4468, 0.0443, 0.9068], ["O", 0.0998, 0.782, 0.8155], ["Hf", 0.9816, 0.1658, 0.9341], ["O", 0.8297, 0.662, 0.963], ["O", 0.2538, 0.3197, 0.7658], ["Y", 0.7042, 0.4913, 0.9245], ["O", 0.5908, 0.6877, 0.7668], ["O", 0.5063, 0.008, 0.6469], ["O", 0.7718, 0.798, 0.8241], ["O", 0.178, 0.7857, 0.7028], ["Y", 0.6944, 0.0026, 0.6781], ["Hf", 0.344, 0.3517, 0.9359], ["Y", 0.0953, 0.8477, 0.7403], ["O", 0.4428, 0.1534, 0.8491], ["O", 0.088, 0.9906, 0.8572], ["O", 0.4799, 0.3464, 0.9084], ["O", 0.6863, 0.3465, 0.6448], ["O", 0.3388, 0.6274, 0.8075], ["Hf", 0.7429, 0.8716, 0.7497], ["O", 0.3087, 0.9384, 0.7621], ["Hf", 0.5409, 0.7171, 0.9322], ["Hf", 0.5501, 0.6534, 0.813], ["N", 0.1599, 0.3264, 0.6486], ["O", 0.9433, 0.9286, 0.7623], ["Y", 0.5704, 0.2986, 0.8148], ["N", 0.4807, 0.4487, 0.8073], ["Y", 0.5313, 0.2963, 0.6763], ["O", 0.1587, 0.3379, 0.9624], ["O", 0.5145, 0.4984, 0.6468], ["Hf", 0.3427, 0.8506, 0.6737], ["Y", 0.7351, 0.8518, 0.8727], ["O", 0.9771, 0.9733, 0.645], ["O", 0.9106, 0.1363, 0.6992], ["Y", 0.303, 0.6048, 0.867], ["Y", 0.3418, 0.4975, 0.6756], ["O", 0.4775, 0.9921, 0.9641], ["O", 0.2143, 0.3816, 0.8489], ["N", 0.8019, 0.3725, 0.8298], ["O", 0.0016, 0.4827, 0.6443], ["O", 0.6638, 0.8336, 0.9653], ["O", 0.507, 0.5184, 0.9624], ["O", 0.1576, 0.8405, 0.9637], ["O", 0.6352, 0.2424, 0.7106], ["Y", 0.5489, 0.0326, 0.863], ["Y", 0.5376, 0.081, 0.7466], ["O", 0.5593, 0.0541, 0.806], ["O", 0.3548, 0.5365, 0.9149], ["O", 0.9101, 0.5986, 0.8941], ["O", 0.906, 0.9976, 0.9057], ["Y", 0.1365, 0.5122, 0.9333], ["Hf", 0.9942, 0.3251, 0.6756], ["N", 0.833, 0.1618, 0.9615], ["O", 0.6677, 0.8285, 0.6469], ["N", 0.9888, 0.3224, 0.9014]]}, "structure_after_r2scan": {"lattice_angstrom": [[9.228, 5.328, 0.0], [-9.228, 5.328, 0.0], [0.0, 0.0, 44.963]], "sites_fractional": [["Si", 0.0013, 0.4946, 0.6079], ["Si", 0.1682, 0.8324, 0.6089], ["Si", 0.9954, 0.9929, 0.6091], ["Si", 0.1664, 0.3306, 0.6105], ["Si", 0.334, 0.6661, 0.6125], ["Si", 0.334, 0.1653, 0.6099], ["Si", 0.5036, 0.4998, 0.6096], ["Si", 0.6677, 0.8308, 0.6106], ["Si", 0.5031, 0.0027, 0.6099], ["Si", 0.6725, 0.337, 0.6089], ["Si", 0.8372, 0.6657, 0.6085], ["Si", 0.834, 0.1666, 0.6091], ["C", 0.1685, 0.6651, 0.596], ["C", 0.3355, 0.0001, 0.5959], ["C", 0.1662, 0.1634, 0.5963], ["C", 0.3349, 0.4998, 0.5969], ["C", 0.5009, 0.8331, 0.5971], ["C", 0.5012, 0.3322, 0.596], ["C", 0.6692, 0.6662, 0.5957], ["C", 0.8315, 0.9982, 0.5957], ["C", 0.668, 0.1673, 0.5957], ["C", 0.837, 0.5003, 0.5946], ["C", 0.0021, 0.8316, 0.5948], ["C", 0.0011, 0.3296, 0.5947], ["Si", 0.1673, 0.6664, 0.5538], ["Si", 0.3337, 0.0001, 0.5537], ["Si", 0.1666, 0.1662, 0.554], ["Si", 0.3334, 0.5003, 0.5543], ["Si", 0.4999, 0.833, 0.5543], ["Si", 0.4998, 0.333, 0.5537], ["Si", 0.667, 0.6668, 0.5537], ["Si", 0.8326, 0.9996, 0.5537], ["Si", 0.6667, 0.1665, 0.5536], ["Si", 0.834, 0.5001, 0.5531], ["Si", 0.0004, 0.8329, 0.5533], ["Si", 0.0002, 0.3323, 0.5533], ["C", 0.1667, 0.5, 0.5396], ["C", 0.3333, 0.8333, 0.5396], ["C", 0.1667, 1.0, 0.5396], ["C", 0.3333, 0.3333, 0.5396], ["C", 0.5, 0.6667, 0.5396], ["C", 0.5, 0.1667, 0.5396], ["C", 0.6667, 0.5, 0.5396], ["C", 0.8333, 0.8333, 0.5396], ["C", 0.6667, 1.0, 0.5396], ["C", 0.8333, 0.3333, 0.5396], ["C", 0.0, 0.6667, 0.5396], ["C", 0.0, 0.1667, 0.5396], ["Si", 0.1667, 0.5, 0.4975], ["Si", 0.3333, 0.8333, 0.4975], ["Si", 0.1667, 1.0, 0.4975], ["Si", 0.3333, 0.3333, 0.4975], ["Si", 0.5, 0.6667, 0.4975], ["Si", 0.5, 0.1667, 0.4975], ["Si", 0.6667, 0.5, 0.4975], ["Si", 0.8333, 0.8333, 0.4975], ["Si", 0.6667, 1.0, 0.4975], ["Si", 0.8333, 0.3333, 0.4975], ["Si", 0.0, 0.6667, 0.4975], ["Si", 0.0, 0.1667, 0.4975], ["C", 0.1667, 0.6667, 0.4835], ["C", 0.3333, 0.0, 0.4835], ["C", 0.1667, 0.1667, 0.4835], ["C", 0.3333, 0.5, 0.4835], ["C", 0.5, 0.8333, 0.4835], ["C", 0.5, 0.3333, 0.4835], ["C", 0.6667, 0.6667, 0.4835], ["C", 0.8333, 0.0, 0.4835], ["C", 0.6667, 0.1667, 0.4835], ["C", 0.8333, 0.5, 0.4835], ["C", 0.0, 0.8333, 0.4835], ["C", 0.0, 0.3333, 0.4835], ["Si", 0.1667, 0.6667, 0.4415], ["Si", 0.3333, 0.0, 0.4415], ["Si", 0.1667, 0.1667, 0.4415], ["Si", 0.3333, 0.5, 0.4415], ["Si", 0.5, 0.8333, 0.4415], ["Si", 0.5, 0.3333, 0.4415], ["Si", 0.6667, 0.6667, 0.4415], ["Si", 0.8333, 0.0, 0.4415], ["Si", 0.6667, 0.1667, 0.4415], ["Si", 0.8333, 0.5, 0.4415], ["Si", 0.0, 0.8333, 0.4415], ["Si", 0.0, 0.3333, 0.4415], ["C", 1.0, 0.5, 0.4276], ["C", 0.1667, 0.8333, 0.4276], ["C", 0.0, 0.0, 0.4276], ["C", 0.1667, 0.3333, 0.4276], ["C", 0.3333, 0.6667, 0.4276], ["C", 0.3333, 0.1667, 0.4276], ["C", 0.5, 0.5, 0.4276], ["C", 0.6667, 0.8333, 0.4276], ["C", 0.5, 1.0, 0.4276], ["C", 0.6667, 0.3333, 0.4276], ["C", 0.8333, 0.6667, 0.4276], ["C", 0.8333, 0.1667, 0.4276], ["Si", 1.0, 0.5, 0.3855], ["Si", 0.1667, 0.8333, 0.3855], ["Si", 0.0, 0.0, 0.3855], ["Si", 0.1667, 0.3333, 0.3855], ["Si", 0.3333, 0.6667, 0.3855], ["Si", 0.3333, 0.1667, 0.3855], ["Si", 0.5, 0.5, 0.3855], ["Si", 0.6667, 0.8333, 0.3855], ["Si", 0.5, 1.0, 0.3855], ["Si", 0.6667, 0.3333, 0.3855], ["Si", 0.8333, 0.6667, 0.3855], ["Si", 0.8333, 0.1667, 0.3855], ["C", 0.1667, 0.6667, 0.3715], ["C", 0.3333, 0.0, 0.3715], ["C", 0.1667, 0.1667, 0.3715], ["C", 0.3333, 0.5, 0.3715], ["C", 0.5, 0.8333, 0.3715], ["C", 0.5, 0.3333, 0.3715], ["C", 0.6667, 0.6667, 0.3715], ["C", 0.8333, 0.0, 0.3715], ["C", 0.6667, 0.1667, 0.3715], ["C", 0.8333, 0.5, 0.3715], ["C", 0.0, 0.8333, 0.3715], ["C", 0.0, 0.3333, 0.3715], ["H", 0.1667, 0.6667, 0.3477], ["H", 0.3333, 0.0, 0.3477], ["H", 0.1667, 0.1667, 0.3477], ["H", 0.3333, 0.5, 0.3477], ["H", 0.5, 0.8333, 0.3477], ["H", 0.5, 0.3333, 0.3477], ["H", 0.6667, 0.6667, 0.3477], ["H", 0.8333, 0.0, 0.3477], ["H", 0.6667, 0.1667, 0.3477], ["H", 0.8333, 0.5, 0.3477], ["H", 0.0, 0.8333, 0.3477], ["H", 0.0, 0.3333, 0.3477], ["Si", 0.996, 0.5006, 0.9998], ["Si", 0.1636, 0.8341, 0.9998], ["Si", 0.9993, 0.001, 0.001], ["Si", 0.1627, 0.3335, 0.0005], ["Si", 0.3331, 0.6721, 0.9987], ["Si", 0.3328, 0.1699, 0.9999], ["Si", 0.5021, 0.5039, 0.0002], ["Si", 0.6663, 0.8346, 0.0007], ["Si", 0.4945, 0.9975, 0.0007], ["Si", 0.6658, 0.3337, 0.9999], ["Si", 0.8325, 0.6653, 0.9993], ["Si", 0.8318, 0.1646, 0.9995], ["C", 0.1659, 0.6683, 0.0133], ["C", 0.3301, 0.0013, 0.0137], ["C", 0.1657, 0.1687, 0.0141], ["C", 0.3321, 0.5025, 0.0124], ["C", 0.4985, 0.8337, 0.0141], ["C", 0.5001, 0.3359, 0.0137], ["C", 0.6673, 0.6678, 0.0139], ["C", 0.8327, 0.9996, 0.0144], ["C", 0.6637, 0.1653, 0.0134], ["C", 0.8309, 0.4997, 0.0141], ["C", 0.9981, 0.8331, 0.0136], ["C", 0.998, 0.3341, 0.0138], ["Si", 0.1668, 0.667, 0.0556], ["Si", 0.3326, 0.0002, 0.0559], ["Si", 0.1664, 0.1671, 0.0561], ["Si", 0.3329, 0.5007, 0.0555], ["Si", 0.4994, 0.8331, 0.056], ["Si", 0.5003, 0.3339, 0.0558], ["Si", 0.6671, 0.6666, 0.0559], ["Si", 0.8331, 0.9998, 0.0561], ["Si", 0.6662, 0.1663, 0.0557], ["Si", 0.8327, 0.4999, 0.0559], ["Si", 0.9994, 0.8329, 0.0559], ["Si", 0.9995, 0.3332, 0.0558], ["C", 0.1667, 0.5, 0.0699], ["C", 0.3333, 0.8333, 0.0699], ["C", 0.1667, 1.0, 0.0699], ["C", 0.3333, 0.3333, 0.0699], ["C", 0.5, 0.6667, 0.0699], ["C", 0.5, 0.1667, 0.0699], ["C", 0.6667, 0.5, 0.0699], ["C", 0.8333, 0.8333, 0.0699], ["C", 0.6667, 1.0, 0.0699], ["C", 0.8333, 0.3333, 0.0699], ["C", 0.0, 0.6667, 0.0699], ["C", 0.0, 0.1667, 0.0699], ["Si", 0.1667, 0.5, 0.112], ["Si", 0.3333, 0.8333, 0.112], ["Si", 0.1667, 1.0, 0.112], ["Si", 0.3333, 0.3333, 0.112], ["Si", 0.5, 0.6667, 0.112], ["Si", 0.5, 0.1667, 0.112], ["Si", 0.6667, 0.5, 0.112], ["Si", 0.8333, 0.8333, 0.112], ["Si", 0.6667, 1.0, 0.112], ["Si", 0.8333, 0.3333, 0.112], ["Si", 0.0, 0.6667, 0.112], ["Si", 0.0, 0.1667, 0.112], ["C", 0.1667, 0.6667, 0.126], ["C", 0.3333, 0.0, 0.126], ["C", 0.1667, 0.1667, 0.126], ["C", 0.3333, 0.5, 0.126], ["C", 0.5, 0.8333, 0.126], ["C", 0.5, 0.3333, 0.126], ["C", 0.6667, 0.6667, 0.126], ["C", 0.8333, 0.0, 0.126], ["C", 0.6667, 0.1667, 0.126], ["C", 0.8333, 0.5, 0.126], ["C", 0.0, 0.8333, 0.126], ["C", 0.0, 0.3333, 0.126], ["Si", 0.1667, 0.6667, 0.168], ["Si", 0.3333, 0.0, 0.168], ["Si", 0.1667, 0.1667, 0.168], ["Si", 0.3333, 0.5, 0.168], ["Si", 0.5, 0.8333, 0.168], ["Si", 0.5, 0.3333, 0.168], ["Si", 0.6667, 0.6667, 0.168], ["Si", 0.8333, 0.0, 0.168], ["Si", 0.6667, 0.1667, 0.168], ["Si", 0.8333, 0.5, 0.168], ["Si", 0.0, 0.8333, 0.168], ["Si", 0.0, 0.3333, 0.168], ["C", 1.0, 0.5, 0.1819], ["C", 0.1667, 0.8333, 0.1819], ["C", 0.0, 0.0, 0.1819], ["C", 0.1667, 0.3333, 0.1819], ["C", 0.3333, 0.6667, 0.1819], ["C", 0.3333, 0.1667, 0.1819], ["C", 0.5, 0.5, 0.1819], ["C", 0.6667, 0.8333, 0.1819], ["C", 0.5, 1.0, 0.1819], ["C", 0.6667, 0.3333, 0.1819], ["C", 0.8333, 0.6667, 0.1819], ["C", 0.8333, 0.1667, 0.1819], ["Si", 1.0, 0.5, 0.224], ["Si", 0.1667, 0.8333, 0.224], ["Si", 0.0, 0.0, 0.224], ["Si", 0.1667, 0.3333, 0.224], ["Si", 0.3333, 0.6667, 0.224], ["Si", 0.3333, 0.1667, 0.224], ["Si", 0.5, 0.5, 0.224], ["Si", 0.6667, 0.8333, 0.224], ["Si", 0.5, 1.0, 0.224], ["Si", 0.6667, 0.3333, 0.224], ["Si", 0.8333, 0.6667, 0.224], ["Si", 0.8333, 0.1667, 0.224], ["C", 0.1667, 0.6667, 0.238], ["C", 0.3333, 0.0, 0.238], ["C", 0.1667, 0.1667, 0.238], ["C", 0.3333, 0.5, 0.238], ["C", 0.5, 0.8333, 0.238], ["C", 0.5, 0.3333, 0.238], ["C", 0.6667, 0.6667, 0.238], ["C", 0.8333, 0.0, 0.238], ["C", 0.6667, 0.1667, 0.238], ["C", 0.8333, 0.5, 0.238], ["C", 0.0, 0.8333, 0.238], ["C", 0.0, 0.3333, 0.238], ["H", 0.1667, 0.6667, 0.2618], ["H", 0.3333, 0.0, 0.2618], ["H", 0.1667, 0.1667, 0.2618], ["H", 0.3333, 0.5, 0.2618], ["H", 0.5, 0.8333, 0.2618], ["H", 0.5, 0.3333, 0.2618], ["H", 0.6667, 0.6667, 0.2618], ["H", 0.8333, 0.0, 0.2618], ["H", 0.6667, 0.1667, 0.2618], ["H", 0.8333, 0.5, 0.2618], ["H", 0.0, 0.8333, 0.2618], ["H", 0.0, 0.3333, 0.2618], ["O", 0.8331, 0.1715, 0.646], ["O", 0.337, 0.6855, 0.961], ["O", 0.7181, 0.826, 0.7097], ["Y", 0.8019, 0.4378, 0.7329], ["O", 0.1722, 0.3555, 0.7073], ["O", 0.8448, 0.6645, 0.645], ["O", 0.4944, 0.9134, 0.7053], ["O", 0.0061, 0.0067, 0.9641], ["O", 0.9623, 0.4485, 0.7028], ["O", 0.0765, 0.5357, 0.8494], ["Y", 0.972, 0.8411, 0.9316], ["Y", 0.1352, 0.1191, 0.6729], ["O", 0.5859, 0.2793, 0.7627], ["N", 0.3343, 0.6709, 0.6516], ["Y", 0.1089, 0.7503, 0.8665], ["O", 0.705, 0.2914, 0.8978], ["Hf", 0.9855, 0.4774, 0.8059], ["Hf", 0.2073, 0.3259, 0.8063], ["O", 0.3336, 0.1635, 0.6473], ["O", 0.1638, 0.064, 0.7172], ["O", 0.0482, 0.1114, 0.8187], ["O", 0.9178, 0.5485, 0.7726], ["Hf", 0.8883, 0.3867, 0.8747], ["O", 0.3347, 0.1863, 0.9638], ["Y", 0.6964, 0.6576, 0.6783], ["Y", 0.0327, 0.1494, 0.8687], ["N", 0.0245, 0.3242, 0.7882], ["O", 0.5374, 0.663, 0.8509], ["O", 0.1802, 0.9111, 0.906], ["Y", 0.3552, 0.1402, 0.8892], ["O", 0.9928, 0.5033, 0.964], ["O", 0.1875, 0.1917, 0.9091], ["Y", 0.3316, 0.8203, 0.8032], ["O", 0.3469, 0.8108, 0.8514], ["O", 0.6655, 0.3299, 0.9632], ["Y", 0.0484, 0.1847, 0.7405], ["O", 0.7822, 0.039, 0.8542], ["O", 0.5614, 0.8389, 0.9012], ["Y", 0.8129, 0.115, 0.8071], ["O", 0.8493, 0.6358, 0.709], ["Hf", 0.313, 0.8607, 0.9322], ["O", 0.5198, 0.4328, 0.7033], ["Y", 0.4575, 0.3883, 0.7524], ["O", 0.7043, 0.682, 0.9125], ["Y", 0.6582, 0.1528, 0.9369], ["O", 0.2301, 0.6905, 0.9043], ["Y", 0.9787, 0.8805, 0.8104], ["O", 0.7483, 0.0209, 0.7593], ["O", 0.1759, 0.8319, 0.6457], ["Y", 0.9972, 0.637, 0.674], ["O", 0.4614, 0.0268, 0.9068], ["O", 0.1115, 0.7727, 0.815], ["Hf", 0.9804, 0.1528, 0.9357], ["O", 0.8367, 0.6629, 0.9628], ["O", 0.2398, 0.2548, 0.7669], ["Y", 0.7192, 0.4862, 0.9256], ["O", 0.5633, 0.6347, 0.7605], ["O", 0.5042, 0.0101, 0.6475], ["O", 0.7431, 0.805, 0.8041], ["O", 0.1824, 0.7772, 0.7022], ["Y", 0.7022, 0.9928, 0.6799], ["Hf", 0.3425, 0.3413, 0.9366], ["Y", 0.1244, 0.8676, 0.738], ["O", 0.4407, 0.1273, 0.8482], ["O", 0.9618, 0.8585, 0.8587], ["O", 0.4916, 0.3467, 0.9105], ["O", 0.6853, 0.3498, 0.6449], ["O", 0.3246, 0.5944, 0.8063], ["Hf", 0.7422, 0.8308, 0.7534], ["O", 0.3244, 0.9253, 0.7616], ["Hf", 0.5418, 0.6995, 0.9322], ["Hf", 0.5275, 0.6188, 0.8071], ["N", 0.1609, 0.3254, 0.6488], ["O", 0.9524, 0.9013, 0.7605], ["Y", 0.5729, 0.2666, 0.8124], ["N", 0.4626, 0.4099, 0.8053], ["Y", 0.5304, 0.2551, 0.6763], ["O", 0.1599, 0.3307, 0.9622], ["O", 0.5124, 0.5023, 0.6463], ["Hf", 0.3442, 0.84, 0.6724], ["Y", 0.74, 0.8207, 0.8722], ["O", 0.9803, 0.9734, 0.6449], ["O", 0.9232, 0.1304, 0.6974], ["Y", 0.3143, 0.5862, 0.8658], ["Y", 0.3426, 0.4893, 0.676], ["O", 0.4779, 0.9861, 0.964], ["O", 0.2156, 0.3526, 0.8512], ["N", 0.8052, 0.3285, 0.8289], ["O", 0.9989, 0.4779, 0.6442], ["O", 0.6587, 0.8284, 0.9646], ["O", 0.503, 0.5113, 0.9629], ["O", 0.1609, 0.8367, 0.9627], ["O", 0.6558, 0.2131, 0.709], ["Y", 0.5495, 0.9995, 0.8624], ["Y", 0.552, 0.0554, 0.7458], ["O", 0.5639, 0.0261, 0.8065], ["O", 0.3526, 0.5207, 0.9145], ["O", 0.92, 0.5734, 0.895], ["O", 0.9011, 0.9846, 0.9077], ["Y", 0.1329, 0.501, 0.9324], ["Hf", 0.994, 0.3212, 0.6749], ["N", 0.8354, 0.1562, 0.962], ["O", 0.6694, 0.8243, 0.6474], ["N", 0.9874, 0.301, 0.9014]]}, "definitions": "The barrier for holes is the channel's valence edge less the insulator's, and that for electrons is the insulator's conduction edge less the channel's. By our own rule, the glass's valence edge passes over one filled level for every 20 anions, which in oxides usually puts it 0.2 to 0.7 eV under the highest, and with nitrogen can put it further. Its conduction edge passes over up to as many empty levels that are spread over fewer than ten atoms.", "run_times": ["r²SCAN and HSE06 on the channel's crystal (8 atoms): 8 s on 16 vCPUs (Intel Xeon).", "melt, quench and vibrations of the glass with PET-MAD, 6 runs (103 atoms): 1,022 to 2,383 s each on 4 vCPUs (AMD EPYC, Intel Xeon).", "r²SCAN relaxation of the glass in the DFT code, 6 runs (103 atoms): 270 to 509 s each on 16 vCPUs (AMD EPYC, Intel Xeon).", "levels of the glass in the DFT code, once with HSE06 and twice with dielectric-dependent PBE0, 6 runs (103 atoms): 287 to 366 s each on 16 vCPUs (AMD EPYC).", "melt and quench of the insulator on the channel with PET-MAD, 10 runs (272 atoms): 714 to 2,335 s each on 16 vCPUs (AMD EPYC, Intel Xeon).", "r²SCAN relaxation of the stack in the DFT code, 10 runs (368 atoms): 187 to 953 s each on 16 vCPUs (AMD EPYC, Intel Xeon)."]}